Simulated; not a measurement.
{"formula": "Sb2S3", "space_group": "Pnma", "property": "a calculation that gave no result", "of": {"calculation": "a search for hops corrected by DFT", "settings": {"ion": "S", "by": "vacancy", "directions": 1}}, "method": {"name": "a search for hops corrected by DFT, for the crystal as relaxed in r²SCAN+rVV10", "program": "UPET 0.3.1, and our DFT code"}, "notes": ["The remaining notes are on the crystal's structure and ground state.", "The gap in r²SCAN+rVV10 is typically 20 to 30% too narrow, by our tests."], "caution": "The crystal's structure or ground state is in some doubt; see the notes after the results.", "structure": {"cell": {"a": 11.472, "b": 3.841, "c": 11.215}, "sites": [["Sb", "4c", 0.029, 0.25, 0.1734], ["Sb", "4c", 0.3525, 0.25, 0.9652], ["S", "4c", 0.0496, 0.25, 0.6224], ["S", "4c", 0.2048, 0.25, 0.3092], ["S", "4c", 0.376, 0.25, 0.5607]], "relaxed_in": "r²SCAN+rVV10", "starting_structure": "a measured one from the Crystallography Open Database"}, "ground_state": {"method": "r²SCAN+rVV10", "program": "our DFT code", "energy_above_hull_meV_per_atom": 0, "magnetic_order": "none"}, "notes_on_the_results": {"notes": ["No barrier is given for S by vacancies, since DFT didn't settle the saddle in 10 steps from the learned potential's structure. The search ran in the learned potential PET-MAD, in a supercell of 60 atoms that repeats every 11.2 Å, with the crystal's lattice held. The vacancy is made by removing S²⁻, against a uniform background charge. As the potential relaxes it in this supercell, without DFT, the vacancy is lowest at S3. It is 0.03 eV higher at S2 and 0.29 eV higher at S1. In r²SCAN+rVV10, S2 is the lowest, and S3 is 0.06 eV higher and S1 is 1.20 eV higher. Energies are counted from the vacancy's lowest form, and the potential's values, in the same supercell, are in brackets. Those come from structures that the potential relaxed and DFT didn't. The vacancy's hops calculated in r²SCAN+rVV10 are one from S2 to S3, of 3.51 Å, with its saddle at 0.71 eV (0.66); one from S3 to S3, of 3.84 Å along b, at 2.58 eV (0.97). DFT's steps broke off before they had settled the saddle at 2.58 eV, so that energy is only the last step's, and is no result. The potential's own energies, on structures that it relaxed and DFT didn't, give 0.66 eV in this supercell. Taken as they stand, DFT's give a path along b at 0.71 eV. That figure comes from a run that broke down, so it is no result. In the supercell the potential has 0.66 eV for the saddle that limits its own easiest path, and on the same structures, with no atom moved, a second potential, PET-OMat, has 0.59 eV.", "The remaining notes are on the crystal's structure and ground state.", "Only estimates put some other structures of this formula higher, so one may still be lower. They rest partly on a stored DFT result in ABINIT's r²SCAN, shifted by a fit to the scale of our DFT code's r²SCAN+rVV10, and partly on a structure that a learned potential relaxed, and DFT didn't."]}, "run_times": {"this_calculation": ["The learned potential PET-MAD, relaxations and nudged elastic bands for a vacancy's hops (59 atoms, at least 8 paths, minima and saddles relaxed again with 239 atoms): 11 min on 16 vCPUs (AMD EPYC).", "The learned potential PET-MAD, finite-difference Hessian to precondition DFT's steps, 5 runs (59 atoms): 47 to 49 s each on 4 vCPUs (AMD EPYC), summing to 4.0 min.", "Our DFT code, r²SCAN+rVV10 single point, 24 runs (59 atoms, 1 k-point, charged cell): 18 to 26 s each on 4 vCPUs, summing to 8.6 min.", "Together these used 3.8 vCPU-hours."]}}